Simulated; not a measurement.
{"formula": "SrIr4Si3", "space_group": "P4/mmm", "property": "Mössbauer parameters", "of": {"nucleus": "193Ir"}, "method": {"name": "r²SCAN", "program": "dft", "known_error": "These runs use's own PAW data, which differ from the ground state's."}, "notes": ["Spin–orbit coupling is left out, which can move the gradients at and beside Ir. In our tests it moved some heavy elements' by next to nothing, and Bi's in Bi₂Se₃ by over half."], "structure": {"cell": {"a": 4.061, "c": 8.043}, "sites": [["Sr", "1a", 0, 0, 0], ["Ir", "4i", 0, 0.5, 0.3227], ["Si", "1b", 0, 0, 0.5], ["Si", "2h", 0.5, 0.5, 0.1752]], "relaxed_in": "r²SCAN", "starting_structure": "a calculated one from the Alexandria database"}, "values": {"sites": {"Ir": {"isomer_shift_mm_per_s": -0.22, "quadrupole_splitting_mm_per_s": 0.93, "Vzz_1e21_V_per_m2": 6.05, "asymmetry": 0.03, "Vzz_axis": "along c"}}}, "ground_state": {"method": "r²SCAN", "program": "dft", "energy_above_hull_meV_per_atom": 28, "magnetic_order": "none"}, "notes_on_the_results": {"notes": ["The parameters are for atoms at rest. Velocities are for the γ ray of 73 keV. The splitting has the sign of eQVzz, for the ground level's tabulated quadrupole moment Q of +751 mb (Stone, IAEA, INDC(NDS)-0833, 2021).", "At Ir, a coarser mesh of k-points changes the quadrupole splitting by 0.11 mm/s.", "By Löwdin's projections in the DFT code, Ir's d orbitals hold 8.12 electrons, and dxy + dx²−y² − (dxz + dyz)/2 − dz² is −0.13, with z along the axis of Vzz. These counts move charge from anions to cations, so they compare only between sites with like neighbours, and to about 0.03 electron. A positive imbalance makes Vzz more positive, but uneven p orbitals, which aren't counted, often outweigh it.", "The isomer shift is against Ir metal, from the density at the nucleus by a straight line that is fitted to the measured shifts of 7 sites. So few sites make the known error itself unsure, and five of them are complex ions, which we calculated in salts of our own choice."]}, "run_times": {"this_property": ["r²SCAN single point with electric field gradients (8 atoms, 2,744 k-points): 48 s on 4 vCPUs (Intel Xeon).", "r²SCAN single point with electric field gradients on a coarser k-mesh as a check (8 atoms, 1,440 k-points): 18 s on 4 vCPUs (Intel Xeon).", "r²SCAN single point (8 atoms, 648 k-points): 17 s on 4 vCPUs (AMD EPYC).", "Together these used 5.5 vCPU-minutes."]}}